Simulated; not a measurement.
{"formula": "Bi2In4S9", "space_group": "P-3c1", "property": "self-trapping of a carrier as a small polaron", "of": {"carrier": "hole"}, "method": {"name": "r²SCAN supercell at one k-point, searched from several distortions in PBEsol, with the carrier's self-interaction avoided by taking its energy from an orbital of the distorted, neutral cell and its forces from a run with a twentieth of it, and corrected for the cell's size", "program": "VASP 6.6.1, with our DFT code for the permittivities, and pydefect 0.10.1 for the correction", "known_error": "In 34 cases in oxides and halides, of which only three were free holes, it agreed with measurement on whether a carrier traps itself."}, "notes": ["A starting distortion around a single atom was calculated for S and Bi, and for no other element.", "Only a few of the crystal's bonds and sites were distorted, so a trap elsewhere isn't ruled out.", "The values leave out spin–orbit coupling.", "The remaining notes are on the crystal's structure and ground state.", "Without spin–orbit coupling, the gap in r²SCAN of a compound of Pb, Bi or Po can be far wider than the real one, as it is in PbTe and Bi₂Te₃.", "With spin–orbit coupling a gap in r²SCAN is usually too narrow, so it needn't be nearer the real one than the gap without."], "caution": "Some of these results are doubtful; see the notes after them.", "structure": {"cell": {"a": 6.765, "c": 18.208}, "sites": [["Bi", "4c", 0, 0, 0.146], ["In", "4d", "1/3", "2/3", 0.0199], ["In", "4d", "1/3", "2/3", 0.3154], ["S", "6f", 0.32, 0, 0.25], ["S", "12g", 0.0343, 0.3829, 0.919]], "relaxed_in": "r²SCAN", "starting_structure": "a calculated one from the Alexandria database"}, "values": {"trapping_energy_eV": 0.0}, "ground_state": {"method": "r²SCAN", "program": "our DFT code", "energy_above_hull_meV_per_atom": 54, "magnetic_order": "none"}, "notes_on_the_results": {"notes": ["The supercell has 90 atoms, and its images lie 11.7 Å apart. In that cell, at one mean-value k-point, away from Γ, VASP relaxed five starting distortions with PBEsol, and then with r²SCAN the lowest that stayed localised and the likeliest that didn't. In r²SCAN, at that k-point, the undistorted cell's highest filled orbital is 81% on S, 13% on Bi and 6% on In, counting only what lies within spheres about the atoms.", "No self-trapped hole was found. Held on and around one Bi (one with 6 S neighbours), it costs 0.04 eV more than a free hole at the valence-band top, and is on the verge of spreading out. So the trapping energy is given as 0, though that cost is within this method's error. A large polaron, wider than the cell, isn't ruled out.", "The remaining notes are on the crystal's structure and ground state.", "Another structure of this formula, a measured one (COD 2107395) in space group P2_1/m, lies 48 meV per atom below the crystal.", "The ground state's band edges weren't searched for again with spin–orbit coupling, so its gap with that may be too wide."]}, "run_times": {"this_property": ["Our DFT code, r²SCAN single point (30 atoms, 36 k-points): 20 s on 4 vCPUs (AMD EPYC).", "Our DFT code, r²SCAN DFPT Γ-point phonons, permittivity and Born charges with their ground state (30 atoms, 36 k-points, further k-points of its own for the field's response): 2.3 min on 16 vCPUs (AMD EPYC).", "pydefect, finite-size charge corrections, 7 runs: 3 to 6 s each on 4 vCPUs (AMD EPYC), summing to 26 s."]}}